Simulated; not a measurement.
{"formula": "MnSiO3", "space_group": "I4_1/a", "property": "orbital make-up of the electronic states", "method": {"name": "r²SCAN+U (U = 1.7 eV on Mn), with Löwdin's projections of the states", "program": "our DFT code", "known_error": "In our tests on eleven compounds of Cr to Ni, VASP's U, which acts on other orbitals than our DFT code's, gave the d states 1 to 9 points more of the valence edge, in one made the lowest empty state another band's, and moved the d states' centre up by up to 0.4 eV and the anion's p down by up to 0.6 in the five where those were compared, while another choice of orbitals often changes a share by 10 to 60% of itself."}, "notes": ["Our DFT code projects the states on free atoms' orbitals, made orthogonal by Löwdin's method, and our own script averages over energy, so counts and shares are approximate.", "A shell's centre is the mean energy of the middle 80% of its filled states, over all its element's atoms, and its marks are the means around their 10% and 90% points. Its count includes its share of the bonds, so a formally empty shell has one too.", "What a shell has below the lowest energy that is counted, as in the 2s bands of N, O and F, is left out, so its count can be short.", "Energies are from the valence-band top, and states are counted down to −12 eV. A shell may have gaps between its marks, so its centre is a mean and needn't be a level. Weight in a distant band can pull a mark far out, and the centre too.", "The U lowers the filled states of the shell that it acts on and raises the empty ones, so these figures depend on its size.", "The shares of the highest filled and the lowest empty state are means over any states that are degenerate with them. Those within 0.3 eV can differ, since a flatter band nearby can outweigh that state.", "The remaining notes are on the crystal's structure and ground state.", "In our tests on oxides of divalent Mn or Ni, the gap in r²SCAN with a U was mostly too narrow, by up to 1.8 eV.", "r²SCAN+U can choose the wrong magnetic order, or give one to a crystal that really has none."], "caution": "Some of these results are doubtful; see the notes after them.", "structure": {"origin_choice": 2, "cell": {"a": 11.784, "c": 11.636}, "sites": [["Mn", "8c", 0, 0, 0], ["Mn", "8e", 0, 0.25, 0.3736], ["Mn", "16f", 0.126, 0.0082, 0.2411], ["Si", "4a", 0, 0.25, 0.125], ["Si", "4b", 0, 0.25, 0.625], ["Si", "8d", 0, 0, 0.5], ["Si", "16f", 0.1266, 0.0141, 0.7402], ["O", "16f", 0.03, 0.0627, 0.8268], ["O", "16f", 0.0342, 0.1469, 0.5355], ["O", "16f", 0.0474, 0.4589, 0.3634], ["O", "16f", 0.0655, 0.3333, 0.0341], ["O", "16f", 0.1403, 0.4728, 0.5567], ["O", "16f", 0.1703, 0.0401, 0.0462]], "relaxed_in": "r²SCAN+U (U = 1.7 eV on Mn)", "starting_structure": "a calculated one from the Materials Project"}, "values": {"filled_shells": {"Mn 3d": {"electrons_per_atom": 5.2, "centre_eV": -2.8, "lower_mark_eV": -5.4, "upper_mark_eV": -0.9}, "Si 3p": {"electrons_per_atom": 0.9, "centre_eV": -6.74, "lower_mark_eV": -8.9, "upper_mark_eV": -3.8}, "O 2p": {"electrons_per_atom": 5.2, "centre_eV": -4.77, "lower_mark_eV": -7.9, "upper_mark_eV": -2.1}}, "shares_within_0.3_eV_of_the_valence_band_top_percent": {"Mn 3d": 59, "O 2p": 36, "Si 3p": 1, "the rest": 4}, "shares_within_0.3_eV_of_the_conduction_band_bottom_percent": {"Mn 3d": 8, "O 2p": 3, "Si 3p": 1, "the rest": 88}, "shares_of_the_highest_filled_state_percent": {"Mn 3d": 57, "O 2p": 37, "Si 3p": 1, "the rest": 5}, "shares_of_the_lowest_empty_state_percent": {"Mn 3d": 3, "O 2p": 1, "the rest": 95}}, "ground_state": {"method": "r²SCAN+U", "program": "our DFT code", "energy_above_hull_meV_per_atom": 63, "magnetic_order": "ferrimagnetic"}, "notes_on_the_results": {"notes": ["The rest of the states lies in shells that aren't named, such as most elements' outer s, or in no orbital, as between the atoms. At the conduction-band bottom it is so large that the named shells are a poor description. Most metals' empty p shells aren't projected on, so their neighbours' counts and shares take in part of that weight.", "The remaining notes are on the crystal's structure and ground state.", "The crystal lies 63 meV per atom above another structure of this formula, a measured one (COD 1544673) in space group P-1.", "Its opposed Mn moments are equal, as in an antiferromagnet, and it counts as ferrimagnetic only because no symmetry relates their sites."]}, "run_times": {"this_property": ["Our DFT code, r²SCAN+U single point with density of states (80 atoms, 3×3×3 k-mesh, 7×7×7 k-mesh for the density of states, spin-polarised): 5.1 min on 16 vCPUs (AMD EPYC)."]}}